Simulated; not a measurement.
{"defect": "interstitial C", "place": "0.4 Å into the 4H-SiC from interface 1, the Si face, (0001), of 4H-SiC under nitrided SiO₂", "stack": "nitrided SiO₂ on the polar faces of 4H-SiC", "series": ["interstitial C in a stack of nitrided SiO₂ on the polar faces of 4H-SiC, by its depth at interface 1, the Si face, (0001), of 4H-SiC under nitrided SiO₂"], "model": "The clean cell has 283 atoms and is 11.1 × 11.1 Å in the plane. It repeats 15 Å of 4H-SiC and 12 Å of amorphous SiO₂, with no vacuum. In the plane the 4H-SiC has r²SCAN's lattice constant (a = 3.078 Å). The film is one small, fully bonded network of about 2.3 g/cm³, which stands in for the glass. It has five N atoms near interface 1, but its band edges and permittivity are taken as the pure oxide's. Interface 1 has six Si–O and five Si–N bonds to the film, with one C adatom on three Si. Interface 2 has three C–Si and three C–O bonds to the film, with eight threefold N atoms in place of C. The cell is one of 48 networks that were annealed by switching bonds under a model of springs, with three H atoms on chosen sorts of site. The learned potential PET-MAD relaxed the lowest, and r²SCAN chose among eight for a low energy, a clean gap, a small field in the channel and a usual density. The cell was aged until 47 anneals and pushes with PET-MAD proposed nothing that r²SCAN put 0.01 eV lower. r²SCAN then relaxed its atoms and its period. A real interface has many local structures, and this is only one.", "method": "Plane-wave PAW DFT in our DFT code, with waves that fade out about a cutoff of 510 eV and end at 561, the one k-point (¼, ¼, ¼) and 0.01 eV of Gaussian smearing. The meta-GGA r²SCAN and the screened hybrid HSE06 each relaxed all the atoms, at a fixed lattice. The learned potential PET-MAD, which knows no charge, relaxed 103 starts near this site and proposed 28 forms. Rough neutral single points, and then the relaxed states' orbitals, suggested which charges could be stable with the Fermi level between about -0.3 and 3.3 eV on HSE06's scale below. No charge past ±4 was tried, nor past ±2 in a cell that differs from the clean one only by an O atom or an added H. r²SCAN relaxed the likeliest forms, and some that were built by rule, with the charge +4, +3, +2, +1, 0, −1 or −2. In each charge that it held, it also relaxed any new form among the lowest two that another learned potential found from those forms and 32 or more distortions. That search had two rounds, whose starts and forms are counted together, repeats included. The second had more and other distortions, and handed up to twice as many forms to r²SCAN. Where the added atom had taken a like atom's site, the atoms were numbered anew so that the interstitial comes last, if that centred the model of the images better or let a lower form at the same place count. HSE06 relaxed the lowest of them and further starts, with the charge +2, +1, 0, −1 or −2. Each charge's lowest state was then solved again, in every functional, with a free spin and a search for lower electronic states. A charge counts only if it stays at the defect. Its periodic images are removed by this study's own solution of Komsa and Pasquarello's model, with a Gaussian charge and a fitted dipole between layers of calculated permittivity, lined up at the far atoms. As a check, HSE06 relaxed each state again in a cell of twice the area, without that search. A layer's band edges are calculated apart, in the same functional on a k-mesh, and lined up by the potential at its inner atoms. They are the bulk material's, and lack a thin layer's confinement, though a monolayer's are those of the lone sheet. A crystal's have r²SCAN's shift from spin–orbit coupling, which nothing else has, and a glass's lie in the tails of its bands. No energy has vibrations or temperature.", "known_errors": "Against 10 measured levels of dangling bonds at Si and SiC under SiO₂, HSE06 was 0.58 eV off on average (28% of the gap). That failed our check, as it did no better between like cases than predicting no change. On Si its +1/0 levels were on average 0.31 eV too low (28%), and its 0/−1 levels 0.13 eV too high (12%). On SiC those of a C adatom over a second-layer C, which may not be the measured centre, were 2.01 eV too high (62%). On the hollow site, which was tried afterwards, its +1/0 level was 0.43 eV too low (13%), and its 0/−1 level 0.92 eV too high (28%). Against 46 measured levels of main-group defects in bulk crystals, placed in the middle of such stacks' channels, HSE06 gave a value for 43, and was 0.13 eV off on average (7% of the gap). That missed our marks, but beat predicting no change between like cases. Against 24 measured levels of transition metals placed likewise, HSE06 was 0.18 eV off on average (13% of the gap). That passed our check. Against 9 measured levels in insulators, which are less surely assigned, HSE06 gave a value for 7, and was 0.54 eV off on average (8% of the insulator's calculated gap), mostly too low. That missed our marks, but beat predicting no change between like cases. Against 36 measured valence offsets at insulators, HSE06 was 0.73 eV off on average (36% of their size), mostly too low. That missed our marks, but beat predicting no change between like cases. HSE06's isotropic hyperfine couplings were a median of 22% from 9 measured ones. That missed our marks, but beat predicting no change between like cases. A 4×4 k-mesh moved r²SCAN's formation energies of seven defects by up to 0.03 eV (about 1%) in a stack on Si that is 12 Å wide, and a Si vacancy's by 0.18 eV (about 5%) in one of 11 Å. The search for forms had one round unless the method says two, and it can miss a lower one, above all in a glass. After one round, a harder search put some charge over 0.1 eV lower in r²SCAN in 18 of 70 random defects, by 0.55 eV on average (19% of those formation energies) and up to 1.3. After two, a third round did so in 8 of 50 others, by 0.47 eV on average (23% of those formation energies) and up to 1.0. A state with fewer than two unpaired electrons had our DFT code's light search for lower electronic states, and its standard one lowered none of 180 such states. In 139 defects, VASP's r²SCAN levels on the same structures differed by 0.02 eV on average (0.8% of the first layer's HSE06 gap).", "conventions": "Edges, levels and orbitals count from each functional's own valence edge of 4H-SiC, where that layer comes nearest to the defect. A formation energy has the Fermi level there, and exchanges atoms with graphite. A solid element has its r²SCAN structure, a dense k-mesh, and no spin unless it's Cr, Mn, Fe, Co or Ni. Atoms keep their numbers in the clean stack. The near atoms' places count from the defect's centre, with z across the layers. Each is at its periodic image nearest that, so a bond may cross the cell's edge. An IAO charge is an atom's charge in our DFT code's intrinsic atomic orbitals. A distortion includes any shift of whole layers against each other, which so small a cell can exaggerate.", "band_edges_eV": {"HSE06": {"4H-SiC": {"valence": 0.0, "conduction": 3.13}, "amorphous SiO₂": {"valence": -2.56, "conduction": 4.92}}, "HISS": {"4H-SiC": {"valence": 0.0, "conduction": 3.67}, "amorphous SiO₂": {"valence": -2.93, "conduction": 5.61}}, "TASK": {"4H-SiC": {"valence": 0.0, "conduction": 2.96}, "amorphous SiO₂": {"valence": -2.39, "conduction": 6.11}}, "r²SCAN": {"4H-SiC": {"valence": 0.0, "conduction": 2.6}, "amorphous SiO₂": {"valence": -2.12, "conduction": 4.24}}, "G₀W₀ from HSE06, in the bulk crystal, on HSE06's scale, with no like correction to the defect's levels": {"known_error": "G₀W₀'s edges aren't shown to be better than the hybrids'. It has no vertex terms or vibrations, its gap of Si is 1.41 eV, or 26% over the 1.12 measured at room temperature, and a start from r²SCAN made seven crystals' gaps 6 to 15% narrower.", "4H-SiC": {"valence": -0.68, "conduction": 3.01}}}, "lowest held charges as the Fermi level rises through the gap of 4H-SiC": {"HSE06": ["+2", "+1", "0", "−1", "−2"], "HISS": ["+2", "+1", "0", "−1", "−2"], "TASK": ["+2", "+1", "0", "−1", "−2"], "r²SCAN": ["+2", "+1", "0", "−1", "−2"]}, "charge_transition_levels": [{"charges": "+2/+1", "eV": {"HSE06": 0.39, "HISS": 0.51, "TASK": 0.31, "r²SCAN": 0.05}, "against 4H-SiC": {"in the gap": ["HSE06", "HISS", "TASK", "r²SCAN"]}, "in_HSE06": {"both_charges_can_be_the_lowest": true, "mass_weighted_distortion_angstrom_root_u": 4.8, "note": "The two charges differ in their bonds, so the distortion and any relaxation energy include that rebonding, which may have a barrier.", "from the edges of 4H-SiC, eV": {"over_valence": 0.39, "under_conduction": 2.74}, "from the edges of amorphous SiO₂, eV": {"over_valence": 2.95, "under_conduction": 4.52}, "at the fixed atoms of charge +2": {"vertical_level_eV": 1.12, "relaxation_energy_eV": 0.73}, "at the fixed atoms of charge +1": {"vertical_level_eV": -0.25, "relaxation_energy_eV": 0.65}, "eV in a cell of twice the area": 0.35}}, {"charges": "+1/0", "eV": {"HSE06": 1.25, "HISS": 1.45, "TASK": 0.91, "r²SCAN": 0.84}, "against 4H-SiC": {"in the gap": ["HSE06", "HISS", "TASK", "r²SCAN"]}, "in_HSE06": {"both_charges_can_be_the_lowest": true, "mass_weighted_distortion_angstrom_root_u": 1.3, "from the edges of 4H-SiC, eV": {"over_valence": 1.25, "under_conduction": 1.88}, "from the edges of amorphous SiO₂, eV": {"over_valence": 3.81, "under_conduction": 3.66}, "at the fixed atoms of charge +1": {"vertical_level_eV": 1.85, "relaxation_energy_eV": 0.6}, "at the fixed atoms of charge 0": {"vertical_level_eV": 0.64, "relaxation_energy_eV": 0.61}, "eV in a cell of twice the area": 1.22}}, {"charges": "0/−1", "eV": {"HSE06": 2.21, "HISS": 2.74, "TASK": 1.71, "r²SCAN": 1.84}, "against 4H-SiC": {"in the gap": ["HSE06", "HISS", "TASK", "r²SCAN"]}, "in_HSE06": {"both_charges_can_be_the_lowest": true, "mass_weighted_distortion_angstrom_root_u": 5.0, "note": "The two charges differ in their bonds, so the distortion and any relaxation energy include that rebonding, which may have a barrier.", "from the edges of 4H-SiC, eV": {"over_valence": 2.21, "under_conduction": 0.92}, "from the edges of amorphous SiO₂, eV": {"over_valence": 4.77, "under_conduction": 2.7}, "at the fixed atoms of charge 0": {"vertical_level_eV": 3.14, "relaxation_energy_eV": 0.93}, "at the fixed atoms of charge −1": {"vertical_level_eV": 1.56, "relaxation_energy_eV": 0.66}, "eV in a cell of twice the area": 2.26}}, {"charges": "−1/−2", "eV": {"HSE06": 2.94, "HISS": 3.43, "TASK": 2.54, "r²SCAN": 2.54}, "against 4H-SiC": {"in the gap": ["HSE06", "HISS", "TASK", "r²SCAN"]}, "in_HSE06": {"both_charges_can_be_the_lowest": true, "mass_weighted_distortion_angstrom_root_u": 2.6, "note": "The two charges differ in their bonds, so the distortion and any relaxation energy include that rebonding, which may have a barrier.", "from the edges of 4H-SiC, eV": {"over_valence": 2.94, "under_conduction": 0.2}, "from the edges of amorphous SiO₂, eV": {"over_valence": 5.49, "under_conduction": 1.98}, "at the fixed atoms of charge −2": {"vertical_level_eV": 2.09, "relaxation_energy_eV": 0.85}, "eV in a cell of twice the area": 2.91}}], "U = E(q+1) + E(q−1) − 2E(q), in eV, by q": {"+1": {"HSE06": 0.86, "HISS": 0.93, "TASK": 0.6, "r²SCAN": 0.79}, "0": {"HSE06": 0.96, "HISS": 1.3, "TASK": 0.8, "r²SCAN": 0.99}, "−1": {"HSE06": 0.72, "HISS": 0.69, "TASK": 0.83, "r²SCAN": 0.7}}, "charge_states": [{"charge": "+2", "formation_energy_eV": {"HSE06": 3.3, "HISS": 2.91, "r²SCAN": 3.85}, "in_HSE06": {"net_spin_moment_mu_B": 0, "atoms": [{"atom": "C284", "bonds_angstrom": {"C151": 1.258, "Si167": 1.942, "Si172": 2.011}, "bond_angles_degrees": [99.9, 101.6, 125.0], "iao_charge": -0.43}, {"atom": "C151", "bonds_angstrom": {"C284": 1.258, "Si136": 1.851, "Si166": 2.158}, "bond_angles_degrees": [78.9, 124.8, 156.3], "iao_charge": -0.12, "iao_charge_in_the_clean_stack": -1.03}, {"atom": "Si167", "bonds_angstrom": {"O237": 1.61, "C162": 1.846, "C154": 1.846, "C284": 1.942}, "bond_angles_degrees": [102.4, 106.8, 109.4, 111.2, 111.5, 114.7], "iao_charge": 1.33, "iao_charge_in_the_clean_stack": 1.27}, {"atom": "Si172", "bonds_angstrom": {"N185": 1.705, "C156": 1.853, "C165": 1.854, "C284": 2.011}, "bond_angles_degrees": [100.0, 107.4, 109.3, 110.8, 111.3, 117.0], "iao_charge": 1.22, "iao_charge_in_the_clean_stack": 1.17}], "new_bonds_angstrom": {"C151–C284": 1.26, "Si167–C284": 1.94, "Si172–C284": 2.01}, "broken_bonds_angstrom": {"C151–Si167": 2.49, "C151–Si172": 2.58}, "largest_move_of_a_host_atom_angstrom": {"within 5 Å": 0.61, "beyond": 0.24}, "localised_orbitals": [{"eV": 0.92, "spin": "both", "filling": 0.0, "share_on_the_near_atoms": 0.82, "largest_shares": {"C151": 0.4, "C284": 0.15, "Si167": 0.07}}, {"eV": 1.24, "spin": "both", "filling": 0.0, "share_on_the_near_atoms": 0.82, "largest_shares": {"C151": 0.29, "C284": 0.22, "Si166": 0.06, "C152": 0.05}}], "included_correction_for_periodic_images_eV": 0.34, "near_atoms_angstrom": {"C284": [0.09, -0.51, -0.14], "C151": [-0.17, -0.24, -1.34], "Si166": [-1.44, 1.17, -0.3], "Si167": [1.94, 0.09, -0.06], "Si172": [-0.5, -2.43, -0.03], "O237": [2.2, 0.17, 1.53], "C181": [-0.89, 2.51, 0.94], "C154": [2.07, 1.76, -0.84], "Si168": [0.6, 2.9, -0.36], "C152": [-0.87, 2.5, -1.4], "C159": [-2.99, 0.33, -0.94], "N185": [-0.45, -2.66, 1.66], "Si136": [-0.06, -0.41, -3.18], "H182": [-0.93, 2.46, 2.02], "C162": [2.97, -1.22, -0.85], "C165": [-2.15, -2.62, -0.85], "C156": [0.8, -3.46, -0.86], "C122": [0.44, 1.3, -3.59]}}, "change of HSE06's formation energy in a cell of twice the area, eV": 0.0, "higher_forms_without_the_electronic_search": {"HSE06": [{"eV_higher": 0.04, "net_spin_moment_mu_B": 0, "new_bonds_angstrom": {"C151–C284": 1.27, "Si166–C284": 1.91, "Si167–C284": 1.94}, "broken_bonds_angstrom": {"C151–Si166": 2.66, "C151–Si167": 2.52}}, {"eV_higher": 0.71, "net_spin_moment_mu_B": 0, "new_bonds_angstrom": {"Si116–C284": 1.88, "C131–C284": 1.25, "Si147–C284": 1.95}, "broken_bonds_angstrom": {"Si116–C131": 2.8, "C131–Si147": 2.56}}], "r²SCAN": [{"eV_higher": 0.71, "net_spin_moment_mu_B": 0, "new_bonds_angstrom": {"Si116–C284": 1.88, "C131–C284": 1.26, "Si147–C284": 1.93}, "broken_bonds_angstrom": {"Si116–C131": 2.79, "C131–Si147": 2.56}}, {"eV_higher": 0.76, "net_spin_moment_mu_B": 0, "new_bonds_angstrom": {"Si109–C284": 1.86, "C124–C284": 1.26, "Si141–C284": 1.94}, "broken_bonds_angstrom": {"Si109–C124": 2.81, "C124–Si141": 2.52}}, {"eV_higher": 0.79, "net_spin_moment_mu_B": 0, "new_bonds_angstrom": {"C131–C284": 1.26, "Si136–C284": 1.86, "Si147–C284": 1.9}, "broken_bonds_angstrom": {"C131–Si136": 2.66, "C131–Si147": 2.54}}, {"eV_higher": 0.86, "net_spin_moment_mu_B": 0, "new_bonds_angstrom": {"C105–C284": 1.27, "Si106–C284": 1.88, "Si109–C284": 1.87}, "broken_bonds_angstrom": {"C105–Si106": 2.61, "C105–Si109": 2.64}}, {"eV_higher": 1.26, "net_spin_moment_mu_B": 0, "new_bonds_angstrom": {"C131–C151": 1.43, "C131–C284": 1.46, "Si136–C284": 1.98, "Si141–C284": 1.95, "Si147–C284": 1.94}, "broken_bonds_angstrom": {"Si116–C131": 3.8, "C131–Si141": 2.82, "C131–Si147": 2.79, "Si136–C151": 2.97}}]}}, {"charge": "+1", "formation_energy_eV": {"HSE06": 3.7, "HISS": 3.42, "r²SCAN": 3.9}, "in_HSE06": {"net_spin_moment_mu_B": 1, "atoms": [{"atom": "C284", "bonds_angstrom": {"C151": 1.323, "Si166": 1.861, "Si167": 1.864}, "bond_angles_degrees": [101.1, 109.4, 136.1], "iao_charge": -0.43}, {"atom": "C151", "bonds_angstrom": {"C284": 1.323, "Si136": 1.878, "Si172": 1.898}, "bond_angles_degrees": [102.1, 127.8, 130.0], "iao_charge": -0.45, "iao_charge_in_the_clean_stack": -1.03}, {"atom": "Si166", "bonds_angstrom": {"C152": 1.82, "C284": 1.861, "C181": 1.915, "C159": 1.945}, "bond_angles_degrees": [77.5, 105.9, 107.8, 108.5, 108.7, 139.1], "iao_charge": 1.04, "iao_charge_in_the_clean_stack": 1.0}, {"atom": "Si167", "bonds_angstrom": {"O237": 1.616, "C154": 1.862, "C284": 1.864, "C162": 1.887}, "bond_angles_degrees": [96.7, 107.5, 109.5, 111.8, 111.9, 119.0], "iao_charge": 1.31, "iao_charge_in_the_clean_stack": 1.27}], "new_bonds_angstrom": {"C151–C284": 1.32, "Si166–C284": 1.86, "Si167–C284": 1.86}, "broken_bonds_angstrom": {"C151–Si166": 2.62, "C151–Si167": 2.48}, "largest_move_of_a_host_atom_angstrom": {"within 5 Å": 0.56, "beyond": 0.29}, "hirshfeld_spins": {"C151": 0.34, "C284": 0.25, "Si166": 0.06, "Si136": 0.05}, "hyperfine_couplings_MHz": [{"atom": "Si166", "isotope": "Si-29", "isotropic": -106.0, "principal_values": [-126.4, -96.6, -95.1]}, {"atom": "C151", "isotope": "C-13", "isotropic": 29.8, "principal_values": [-19.5, -13.1, 122.1]}, {"atom": "C284", "isotope": "C-13", "isotropic": 22.7, "principal_values": [-13.4, -4.0, 85.4]}, {"atom": "Si167", "isotope": "Si-29", "isotropic": -75.5, "principal_values": [-79.3, -74.2, -73.1]}], "localised_orbitals": [{"eV": -0.09, "spin": "up", "filling": 1.0, "share_on_the_near_atoms": 0.78, "largest_shares": {"C151": 0.31, "C284": 0.22, "C156": 0.05, "Si166": 0.05}}, {"eV": 1.62, "spin": "up", "filling": 0.0, "share_on_the_near_atoms": 0.84, "largest_shares": {"C284": 0.3, "C151": 0.24, "Si166": 0.05}}, {"eV": 1.88, "spin": "down", "filling": 0.0, "share_on_the_near_atoms": 0.84, "largest_shares": {"C284": 0.37, "C151": 0.18}}, {"eV": 2.1, "spin": "down", "filling": 0.0, "share_on_the_near_atoms": 0.81, "largest_shares": {"C151": 0.36, "C284": 0.15, "Si166": 0.07}}], "included_correction_for_periodic_images_eV": 0.09, "near_atoms_angstrom": {"C284": [0.02, 0.02, -0.14], "C151": [-0.11, -0.84, -1.15], "Si166": [-1.39, 1.24, -0.18], "Si167": [1.87, 0.11, 0.01], "Si172": [-0.47, -2.46, -0.24], "O237": [2.23, 0.16, 1.58], "C154": [2.07, 1.78, -0.8], "N185": [-0.42, -2.56, 1.5], "C152": [-0.88, 2.54, -1.36], "Si168": [0.59, 2.94, -0.34], "C181": [-0.96, 2.7, 0.97], "Si136": [-0.08, -0.53, -3.0], "C159": [-2.95, 0.35, -0.92], "C162": [2.93, -1.21, -0.83], "C165": [-2.18, -2.65, -0.92], "H182": [-1.0, 2.71, 2.06], "C122": [0.41, 1.2, -3.49]}}, "change of HSE06's formation energy in a cell of twice the area, eV": -0.04, "higher_forms_without_the_electronic_search": {"HSE06": [{"eV_higher": 0.04, "net_spin_moment_mu_B": 1, "new_bonds_angstrom": {"C151–C284": 1.32, "Si166–C284": 2.07, "Si167–C284": 1.9, "Si172–C284": 1.94}, "broken_bonds_angstrom": {"C151–Si167": 2.31, "C151–Si172": 2.54}}], "r²SCAN": [{"eV_higher": 0.03, "net_spin_moment_mu_B": 1, "new_bonds_angstrom": {"C151–C284": 1.33, "Si166–C284": 2.05, "Si167–C284": 1.89, "Si172–C284": 1.94}, "broken_bonds_angstrom": {"C151–Si167": 2.34, "C151–Si172": 2.54}}, {"eV_higher": 1.01, "net_spin_moment_mu_B": 1, "new_bonds_angstrom": {"Si116–C284": 1.8, "C131–C284": 1.31, "Si147–C284": 1.87}, "broken_bonds_angstrom": {"Si116–C131": 2.75, "C131–Si147": 2.52}}, {"eV_higher": 1.07, "net_spin_moment_mu_B": 1, "new_bonds_angstrom": {"Si116–C284": 1.82, "C131–C284": 1.31, "Si141–C284": 1.86}, "broken_bonds_angstrom": {"Si116–C131": 2.71, "C131–Si141": 2.57}}, {"eV_higher": 1.55, "net_spin_moment_mu_B": 1, "new_bonds_angstrom": {"C131–C151": 1.49, "C131–C284": 1.6, "Si136–C284": 2.06, "Si141–C284": 1.9, "Si147–C284": 1.89}, "broken_bonds_angstrom": {"Si116–C131": 3.64, "C131–Si141": 2.81, "C131–Si147": 2.74, "Si136–C151": 2.95}}]}}, {"charge": "0", "formation_energy_eV": {"HSE06": 4.95, "HISS": 4.86, "r²SCAN": 4.74}, "in_HSE06": {"net_spin_moment_mu_B": 2, "atoms": [{"atom": "C284", "bonds_angstrom": {"C151": 1.399, "Si166": 1.809, "Si167": 1.817}, "bond_angles_degrees": [96.6, 106.4, 133.9], "iao_charge": -0.61}, {"atom": "C151", "bonds_angstrom": {"C284": 1.399, "Si136": 1.825, "Si172": 1.841}, "bond_angles_degrees": [98.5, 127.2, 134.1], "iao_charge": -0.61, "iao_charge_in_the_clean_stack": -1.03}, {"atom": "Si166", "bonds_angstrom": {"C284": 1.809, "C152": 1.843, "C181": 1.933, "C159": 1.977}, "bond_angles_degrees": [76.3, 104.3, 108.9, 109.2, 110.3, 137.6], "iao_charge": 1.04, "iao_charge_in_the_clean_stack": 1.0}, {"atom": "Si167", "bonds_angstrom": {"O237": 1.631, "C284": 1.817, "C154": 1.864, "C162": 1.92}, "bond_angles_degrees": [102.8, 105.3, 106.4, 110.0, 110.9, 121.2], "iao_charge": 1.31, "iao_charge_in_the_clean_stack": 1.27}], "new_bonds_angstrom": {"C151–C284": 1.4, "Si166–C284": 1.81, "Si167–C284": 1.82}, "broken_bonds_angstrom": {"C151–Si166": 2.58, "C151–Si167": 2.42}, "largest_move_of_a_host_atom_angstrom": {"within 5 Å": 0.53, "beyond": 0.29}, "hirshfeld_spins": {"C284": 0.58, "C151": 0.57, "Si166": 0.12, "Si136": 0.1}, "hyperfine_couplings_MHz": [{"atom": "C284", "isotope": "C-13", "isotropic": 48.0, "principal_values": [15.4, 28.4, 100.3]}, {"atom": "Si166", "isotope": "Si-29", "isotropic": -70.1, "principal_values": [-78.6, -67.2, -64.4]}, {"atom": "C151", "isotope": "C-13", "isotropic": 22.6, "principal_values": [-11.6, 3.3, 76.0]}, {"atom": "Si167", "isotope": "Si-29", "isotropic": -43.4, "principal_values": [-48.1, -41.8, -40.4]}], "localised_orbitals": [{"eV": 0.6, "spin": "up", "filling": 1.0, "share_on_the_near_atoms": 0.8, "largest_shares": {"C151": 0.29, "C284": 0.26, "C156": 0.05, "Si166": 0.05}}, {"eV": 0.91, "spin": "up", "filling": 1.0, "share_on_the_near_atoms": 0.85, "largest_shares": {"C151": 0.27, "C284": 0.26}}, {"eV": 3.0, "spin": "down", "filling": 0.0, "share_on_the_near_atoms": 0.79, "largest_shares": {"C151": 0.28, "C284": 0.23, "Si166": 0.05, "Si136": 0.05}}, {"eV": 3.08, "spin": "down", "filling": 0.0, "share_on_the_near_atoms": 0.78, "largest_shares": {"C284": 0.25, "C151": 0.19, "Si166": 0.08, "Si136": 0.04}}], "included_correction_for_periodic_images_eV": 0.0, "near_atoms_angstrom": {"C284": [0.0, 0.0, 0.0], "C151": [-0.1, -0.82, -1.13], "Si166": [-1.35, 1.19, -0.12], "Si167": [1.81, 0.14, 0.0], "Si172": [-0.5, -2.41, -0.27], "O237": [2.24, 0.19, 1.57], "C154": [2.09, 1.8, -0.82], "C152": [-0.89, 2.5, -1.34], "Si136": [-0.04, -0.53, -2.92], "Si168": [0.59, 2.93, -0.34], "N185": [-0.45, -2.57, 1.49], "C181": [-0.95, 2.73, 0.98], "C159": [-2.95, 0.34, -0.91], "C162": [2.91, -1.19, -0.83], "H182": [-0.98, 2.76, 2.07], "C165": [-2.22, -2.67, -0.91], "C122": [0.43, 1.2, -3.5]}}, "change of HSE06's formation energy in a cell of twice the area, eV": -0.08, "higher_forms_without_the_electronic_search": {"HSE06": [{"eV_higher": 0.04, "net_spin_moment_mu_B": 2, "new_bonds_angstrom": {"C151–C284": 1.39, "Si166–C284": 1.91, "Si167–C284": 1.88, "Si172–C284": 1.91}, "broken_bonds_angstrom": {"C151–Si166": 2.37, "C151–Si167": 2.3}}, {"eV_higher": 0.11, "net_spin_moment_mu_B": 0, "new_bonds_angstrom": {"Si136–C284": 1.76, "C151–C284": 1.4, "Si167–C284": 1.94}, "broken_bonds_angstrom": {"Si136–C151": 3.05}}], "r²SCAN": [{"eV_higher": 0.07, "net_spin_moment_mu_B": 2, "new_bonds_angstrom": {"C151–C284": 1.39, "Si166–C284": 1.91, "Si167–C284": 1.88, "Si172–C284": 1.91}, "broken_bonds_angstrom": {"C151–Si166": 2.37, "C151–Si167": 2.32}}, {"eV_higher": 0.18, "net_spin_moment_mu_B": 0, "new_bonds_angstrom": {"C151–C284": 1.41, "Si166–C284": 1.92, "Si167–C284": 1.87, "Si172–C284": 1.89}, "broken_bonds_angstrom": {"C151–Si166": 2.39, "C151–Si172": 2.56}}, {"eV_higher": 0.38, "net_spin_moment_mu_B": 0, "new_bonds_angstrom": {"C151–C284": 1.38, "Si166–C284": 1.81, "Si167–C284": 1.81}, "broken_bonds_angstrom": {"C151–Si166": 2.6, "C151–Si167": 2.42}}, {"eV_higher": 1.28, "net_spin_moment_mu_B": 2, "new_bonds_angstrom": {"Si116–C284": 1.77, "C131–C284": 1.37, "Si147–C284": 1.8}, "broken_bonds_angstrom": {"Si116–C131": 2.72, "C131–Si147": 2.53}}, {"eV_higher": 1.39, "net_spin_moment_mu_B": 2, "new_bonds_angstrom": {"Si116–C284": 1.78, "C131–C284": 1.37, "Si141–C284": 1.8}, "broken_bonds_angstrom": {"Si116–C131": 2.72, "C131–Si141": 2.52}}, {"eV_higher": 1.67, "net_spin_moment_mu_B": 0, "new_bonds_angstrom": {"Si109–C284": 1.76, "C124–C284": 1.35, "Si141–C284": 1.8}, "broken_bonds_angstrom": {"Si109–C124": 2.71, "C124–Si141": 2.51}}, {"eV_higher": 1.71, "net_spin_moment_mu_B": 0, "new_bonds_angstrom": {"C131–C284": 1.35, "Si136–C284": 1.79, "Si147–C284": 1.79}, "broken_bonds_angstrom": {"C131–Si136": 2.65, "C131–Si147": 2.53}}, {"eV_higher": 1.8, "net_spin_moment_mu_B": 0, "new_bonds_angstrom": {"Si116–C284": 1.85, "C131–C284": 1.39, "Si141–C284": 1.9, "Si147–C284": 1.87}, "broken_bonds_angstrom": {"Si116–C131": 2.77, "C131–Si147": 2.62}}]}}, {"charge": "−1", "formation_energy_eV": {"HSE06": 7.16, "HISS": 7.6, "r²SCAN": 6.58}, "in_HSE06": {"net_spin_moment_mu_B": 1, "atoms": [{"atom": "C284", "bonds_angstrom": {"C151": 1.477, "Si172": 1.841, "Si166": 1.854, "Si167": 1.882}, "bond_angles_degrees": [67.5, 91.6, 93.4, 113.8, 115.3, 128.5], "iao_charge": -0.83}, {"atom": "C151", "bonds_angstrom": {"C284": 1.477, "Si136": 1.716, "Si167": 1.895}, "bond_angles_degrees": [66.5, 140.4, 152.6], "iao_charge": -0.73, "iao_charge_in_the_clean_stack": -1.03}, {"atom": "Si166", "bonds_angstrom": {"C284": 1.854, "C152": 1.872, "C159": 1.967, "C181": 1.974}, "bond_angles_degrees": [74.2, 102.6, 108.1, 114.6, 119.9, 132.1], "iao_charge": 1.06, "iao_charge_in_the_clean_stack": 1.0}, {"atom": "Si172", "bonds_angstrom": {"N185": 1.765, "C284": 1.841, "C165": 1.909, "C156": 1.944}, "bond_angles_degrees": [103.0, 103.1, 103.8, 113.0, 113.4, 120.3], "iao_charge": 1.2, "iao_charge_in_the_clean_stack": 1.17}], "new_bonds_angstrom": {"C151–C284": 1.48, "Si166–C284": 1.85, "Si167–C284": 1.88, "Si172–C284": 1.84}, "broken_bonds_angstrom": {"C151–Si166": 2.44, "C151–Si172": 2.39}, "largest_move_of_a_host_atom_angstrom": {"within 5 Å": 0.67, "beyond": 0.23}, "hirshfeld_spins": {"C151": 0.46, "C284": 0.09, "Si136": 0.07}, "hyperfine_couplings_MHz": [{"atom": "C151", "isotope": "C-13", "isotropic": 58.2, "principal_values": [-1.5, 1.9, 174.3]}, {"atom": "Si166", "isotope": "Si-29", "isotropic": -96.5, "principal_values": [-106.4, -93.5, -89.5]}, {"atom": "Si172", "isotope": "Si-29", "isotropic": -93.5, "principal_values": [-101.7, -90.3, -88.5]}, {"atom": "C181", "isotope": "C-13", "isotropic": 30.4, "principal_values": [26.1, 26.7, 38.4]}], "localised_orbitals": [{"eV": 1.41, "spin": "up", "filling": 1.0, "share_on_the_near_atoms": 0.83, "largest_shares": {"C151": 0.33, "C284": 0.19, "Si167": 0.09}}, {"eV": 1.6, "spin": "down", "filling": 1.0, "share_on_the_near_atoms": 0.83, "largest_shares": {"C151": 0.33, "C284": 0.18, "Si167": 0.1}}, {"eV": 1.75, "spin": "up", "filling": 1.0, "share_on_the_near_atoms": 0.81, "largest_shares": {"C151": 0.43, "C284": 0.11}}], "included_correction_for_periodic_images_eV": 0.09, "near_atoms_angstrom": {"C284": [-0.12, -0.37, 0.06], "C151": [0.3, -0.37, -1.36], "Si166": [-1.29, 1.05, -0.17], "Si167": [1.7, 0.05, -0.16], "Si172": [-0.48, -2.17, 0.0], "O237": [2.22, 0.17, 1.45], "C154": [2.08, 1.81, -0.82], "C152": [-0.86, 2.44, -1.35], "C181": [-0.92, 2.62, 0.96], "Si168": [0.6, 2.92, -0.34], "Si136": [-0.02, -0.44, -3.04], "C159": [-2.96, 0.34, -0.94], "N185": [-0.43, -2.66, 1.7], "C162": [2.97, -1.22, -0.83], "C165": [-2.13, -2.59, -0.85], "H182": [-0.94, 2.65, 2.05], "C156": [0.77, -3.4, -0.84], "C122": [0.44, 1.28, -3.61]}}, "change of HSE06's formation energy in a cell of twice the area, eV": -0.04, "higher_forms_without_the_electronic_search": {"r²SCAN": [{"eV_higher": 0.18, "net_spin_moment_mu_B": 1, "new_bonds_angstrom": {"C151–C284": 1.47, "Si166–C284": 1.94, "Si167–C284": 1.83, "Si172–C284": 1.82}, "broken_bonds_angstrom": {"C151–Si167": 2.34, "C151–Si172": 2.51}}, {"eV_higher": 1.79, "net_spin_moment_mu_B": 1, "new_bonds_angstrom": {"Si116–C284": 1.71, "C131–C284": 1.42, "Si141–C284": 1.83}, "broken_bonds_angstrom": {"Si116–C131": 2.93}}, {"eV_higher": 1.85, "net_spin_moment_mu_B": 1, "new_bonds_angstrom": {"Si116–C284": 1.71, "C131–C284": 1.41, "Si147–C284": 1.76}, "broken_bonds_angstrom": {"Si116–C131": 2.71, "C131–Si147": 2.48}}, {"eV_higher": 1.9, "net_spin_moment_mu_B": 1, "new_bonds_angstrom": {"C96–C284": 1.42, "Si113–C284": 1.72, "Si141–C284": 1.98}, "broken_bonds_angstrom": {"C96–Si113": 2.84}}, {"eV_higher": 1.94, "net_spin_moment_mu_B": 1, "new_bonds_angstrom": {"C124–C284": 1.4, "Si138–C284": 1.76, "Si141–C284": 1.76}, "broken_bonds_angstrom": {"C124–Si138": 2.64, "C124–Si141": 2.6}}]}}, {"charge": "−2", "formation_energy_eV": {"HSE06": 10.1, "HISS": 11.03, "r²SCAN": 9.12}, "in_HSE06": {"net_spin_moment_mu_B": 0, "atoms": [{"atom": "C284", "bonds_angstrom": {"C151": 1.581, "Si166": 1.778, "Si167": 1.876, "Si172": 1.895}, "bond_angles_degrees": [64.1, 66.0, 99.8, 103.0, 119.1, 130.2], "iao_charge": -0.9}, {"atom": "C151", "bonds_angstrom": {"C284": 1.581, "Si136": 1.723, "Si172": 1.864, "Si167": 1.9}, "bond_angles_degrees": [64.5, 66.2, 100.1, 127.5, 129.3, 145.2], "iao_charge": -0.97, "iao_charge_in_the_clean_stack": -1.03}, {"atom": "Si166", "bonds_angstrom": {"C284": 1.778, "C152": 1.868, "C181": 1.972, "C159": 1.989}, "bond_angles_degrees": [74.5, 101.6, 108.1, 112.8, 120.9, 134.0], "iao_charge": 1.05, "iao_charge_in_the_clean_stack": 1.0}], "new_bonds_angstrom": {"C151–C284": 1.58, "Si166–C284": 1.78, "Si167–C284": 1.88, "Si172–C284": 1.89}, "broken_bonds_angstrom": {"C151–Si166": 2.63}, "largest_move_of_a_host_atom_angstrom": {"within 5 Å": 0.58, "beyond": 0.22}, "localised_orbitals": [{"eV": 0.92, "spin": "both", "filling": 1.0, "share_on_the_near_atoms": 0.68, "largest_shares": {"C284": 0.23, "N185": 0.12, "C151": 0.09, "C152": 0.05}}, {"eV": 2.26, "spin": "both", "filling": 1.0, "share_on_the_near_atoms": 0.84, "largest_shares": {"C151": 0.28, "C284": 0.22, "Si172": 0.09, "C156": 0.05}}, {"eV": 2.33, "spin": "both", "filling": 1.0, "share_on_the_near_atoms": 0.84, "largest_shares": {"C151": 0.34, "C284": 0.16, "Si167": 0.06, "C162": 0.05}}], "included_correction_for_periodic_images_eV": 0.39, "near_atoms_angstrom": {"C284": [-0.22, -0.22, 0.21], "C151": [0.21, -0.69, -1.24], "Si167": [1.61, 0.0, -0.15], "Si166": [-1.34, 1.12, -0.12], "Si172": [-0.4, -2.08, -0.15], "O237": [2.21, 0.12, 1.44], "C154": [2.03, 1.75, -0.83], "C152": [-0.89, 2.46, -1.34], "Si136": [-0.02, -0.45, -2.93], "Si168": [0.58, 2.91, -0.34], "C181": [-0.95, 2.72, 0.97], "N185": [-0.38, -2.66, 1.62], "C159": [-2.99, 0.37, -0.94], "C162": [2.98, -1.24, -0.83], "C165": [-2.13, -2.58, -0.86], "H182": [-0.97, 2.77, 2.05], "C122": [0.43, 1.27, -3.58]}}, "change of HSE06's formation energy in a cell of twice the area, eV": -0.07, "higher_forms_without_the_electronic_search": {"r²SCAN": [{"eV_higher": 0.29, "net_spin_moment_mu_B": 0, "new_bonds_angstrom": {"C151–C284": 1.57, "Si166–C284": 1.91, "Si167–C284": 1.87, "Si172–C284": 1.77}, "broken_bonds_angstrom": {"C151–Si172": 2.59}}, {"eV_higher": 1.63, "net_spin_moment_mu_B": 0, "new_bonds_angstrom": {"C96–C284": 1.48, "Si109–C284": 1.97, "Si113–C284": 1.7, "Si141–C284": 1.93}, "broken_bonds_angstrom": {"C96–Si113": 2.84}}, {"eV_higher": 2.0, "net_spin_moment_mu_B": 0, "new_bonds_angstrom": {"Si116–C284": 1.67, "C131–C284": 1.45, "Si141–C284": 1.81}, "broken_bonds_angstrom": {"Si116–C131": 2.89}}, {"eV_higher": 2.07, "net_spin_moment_mu_B": 0, "new_bonds_angstrom": {"Si116–C284": 1.71, "C131–C284": 1.49, "Si141–C284": 1.92, "Si147–C284": 1.9}, "broken_bonds_angstrom": {"Si116–C131": 2.97}}, {"eV_higher": 2.15, "net_spin_moment_mu_B": 0, "new_bonds_angstrom": {"Si109–C284": 1.66, "C124–C284": 1.46, "Si141–C284": 1.79}, "broken_bonds_angstrom": {"Si109–C124": 2.91}}, {"eV_higher": 2.23, "net_spin_moment_mu_B": 0, "new_bonds_angstrom": {"Si109–C284": 1.86, "C124–C284": 1.5, "Si138–C284": 1.83, "Si141–C284": 1.72}, "broken_bonds_angstrom": {"C124–Si141": 2.85}}]}}], "to_add_to_HSE06's_formation_energies_eV": {"with C from 4H-SiC that is in equilibrium with the element Si": 0.55}, "charges_tried_and_not_held": {"r²SCAN": {"+4": "a hole lay in the stack's own filled states, wholly or in part", "+3": "a hole lay in the stack's own filled states, wholly or in part"}}, "agreement_of_the_functionals": {"formation_energies_of_one_sign": "5 of 5"}, "run_times": ["r²SCAN relaxation in our DFT code, 69 runs (283 to 284 atoms): 42 to 539 s each on 16 vCPUs (AMD EPYC, AMD EPYC 9755, Intel Xeon, Intel Xeon 6975P-C).", "search of the defect's forms with the learned potential PET-MAD, 2 runs (284 atoms): 577 to 1,080 s each on 16 vCPUs (AMD EPYC).", "r²SCAN single point with a search for lower states in our DFT code, 6 runs (283 to 284 atoms): 96 to 615 s each on 16 vCPUs (AMD EPYC, AMD EPYC 9755, Intel Xeon, Intel Xeon Platinum 8488C).", "r²SCAN rough single points on the proposed forms in our DFT code, 7 runs (284 atoms): 105 to 254 s each on 16 vCPUs (AMD EPYC, Intel Xeon).", "relaxations with a learned potential, and not DFT, 10 runs (284 atoms): 8 to 19 s each on one shared H100.", "HSE06 relaxation in our DFT code, 8 runs (283 to 284 atoms): 182 to 764 s each on 16 vCPUs (AMD EPYC, Intel Xeon).", "HSE06 single point with a search for lower states in our DFT code, 13 runs (283 to 284 atoms): 33 to 71 s each on one H100.", "HSE06 single point with a search for lower states in our DFT code, 5 runs (284 atoms): 419 to 1,191 s each on 32 vCPUs (AMD EPYC).", "r²SCAN relaxation in our DFT code, 6 runs (283 to 284 atoms): 12 to 27 s each on one H100.", "r²SCAN single point with a search for lower states in our DFT code, 5 runs (284 atoms): 13 to 33 s each on one H100.", "HSE06 relaxation in our DFT code, 9 runs (284 to 567 atoms): 25 to 67 s each on one H100.", "HISS single point with a search for lower states in our DFT code, 5 runs (284 atoms): 51 to 76 s each on one H100.", "HISS single point with a search for lower states in our DFT code (283 atoms): 56 s on one H200.", "TASK single point with a search for lower states in our DFT code, 5 runs (284 atoms): 12 to 24 s each on one H100.", "TASK single point with a search for lower states in our DFT code (283 atoms): 86 s on 16 vCPUs (AMD EPYC).", "HSE06 relaxation in our DFT code (566 atoms): 36 s on one H200."]}